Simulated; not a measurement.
{"reaction": "[Fe(H₂O)₆]³⁺ + CH₃O₃S⁻ ⇌ [Fe(CH₃O₃S)(H₂O)₅]²⁺ + H₂O", "what": "Binding of CH₃O₃S⁻, to give Fe(III) with 1 × methanesulfonate, at a net charge of +2", "ligand": {"name": "methanesulfonate", "as_a_neutral_molecule": "CH₄O₃S", "SMILES_without_its_movable_protons,_and_with_its_donors_numbered": "[O-:1]S(C)(=[O:2])=[O:3]"}, "about": "An equilibrium in water at 25 °C and infinite dilution, of the sort that decides what wet etches, cleans and polishes dissolve and keep in solution. A complex here has one central atom, and is given in its lowest form found, with whatever number of bound waters that has. Ions and ligands are crossed to fill series, so many of these species would really precipitate, polymerise or react further, or form too slowly to be seen, and none of that is considered.", "series": ["Binding of CH₃O₃S⁻, to give M(III) with 1 × methanesulfonate, at a net charge of +2", "Binding of L, with a charge of −1, to give Fe(III) with 1 × L, at a net charge of +2", "Binding of CH₃O₃S⁻, to give Fe(III) with n × methanesulfonate, at a net charge of +3 − n"], "method": {"solvent": "There are two models of the water, both inside a continuum. The fuller one gives each solute 12 explicit outer waters, beyond any that are bound to its centre. The other has no outer waters. The continuum has no hydrogen bonds, and hydrates small or highly charged ions too weakly, so without outer waters a reaction that neutralises charge is often too favourable by many powers of ten.", "structures": "The learned potential OrbMol-v2, with a cheap continuum and corrections from DFT, searched the number of bound waters, the donors, the protons' places, the shape and the conformation. The lowest forms were then relaxed in B3LYP-D4 by PySCF, in C-PCM water with SMD's radii, with def2-SVP on H to F, def2-TZVP on heavier atoms (less the main groups' f functions), and diffuse functions on N, chalcogens and halogens. They were ranked by their free energy in ωB97M-V, the main method, less 8 kJ/mol for each bound water, which is our estimate of its gain from outer waters. The lowest was given outer waters, as were any close second and any likely form with one or two more bound waters, which may last only among outer ones. The lowest of those was then taken, by that method and the potential's vibrations, or by DFT's own where those were in doubt. It's used in every method. The model with no outer waters uses the form from which that cluster was begun, which needn't be its own lowest. Except under its clusters, a species is described below as it is with no outer waters.", "outer_waters": "The learned potential searched about 250 arrangements of the outer waters on that form, and B3LYP-D4 relaxed the whole of the likeliest cluster in which the solute keeps its protons and ligands. Its vibrations are from one-sided differences of DFT's forces, less the potential's estimate of their anharmonic error. A solute X has the chemical potential of X(H₂O)₁₂, less that of (H₂O)₁₂ at a twelfth of the liquid's concentration. One minimum so stands for the liquid's many arrangements. Bound waters may come off as it relaxes, which leaves more than 12 outer ones, and those further ones are subtracted at water's own chemical potential. The solute's conformation isn't searched again among the waters, so it may keep an inner hydrogen bond that they would really open. A free ligand, or an ion with only water's ligands, usually has the mean of two or three independent searches. Any CCSD(T) value with outer waters is ωB97M-V's, plus what CCSD(T) changes in the reaction without them, in which each proton is for this counted as H₃O⁺ less H₂O. There is none if a species has another form among the waters.", "free_energies": "All methods share the terms for nuclear motion: a rigid rotor with B3LYP-D4's unscaled harmonic vibrations, from differences of its forces, with Grimme's free-rotor entropy for modes under about 100 cm⁻¹. Small imaginary wavenumbers, which waters' nearly free turns often give, count as real. The terms include the spin's multiplicity and the symmetry number, which for a complex and its clusters is that of its donors on the nearest ideal polyhedron, halved if it's chiral and its ligand isn't. A linear complex has the whole molecule's, if that is larger. Other forms, conformers and orbital degeneracy aren't counted. Solutes are at 1 mol/L, and water is the pure liquid.", "stand_ins": "So it searched again, with a closed-shell element standing in for the centre, for the forms of [Fe(CH₃O₃S)(H₂O)₅]²⁺. DFT relaxed both results with the real element, and the second was taken if it was clearly lower or a new form.", "energies": "Final energies are single points by PySCF, in the def2-TZVPD basis with density fitting, in SMD's continuum of water at 25 °C, with SMD18's radii for Br and I and at least 2 Å for each metal. Elements past Kr have def2's scalar-relativistic core potentials, and there is no other relativity, no spin–orbit coupling and no counterpoise correction. The second continuum is C-PCM, with 1.2 times the van der Waals radii (1.32 Å for H, and at least 2.4 Å for metals) and no surface tensions. The values in a vacuum are on the same structures. There most ions with two or more negative charges don't bind their last electrons, which only the basis holds in. Open shells are unrestricted. Several fillings of the centre's open shell were tried where its levels lie close.", "water": "With outer waters, a water molecule's chemical potential is the step from (H₂O)₁₂ to (H₂O)₁₃, by the means of about 16 searches of each. Without them, it's that of one molecule in the continuum, at 55.34 mol/L.", "properties": "Charges, spins and Wiberg's bond orders are of ωB97M-V's orbitals in SMD, in intrinsic atomic orbitals that are built on the free atoms' Hartree–Fock orbitals. The frontier levels are that calculation's too, where the lowest empty one is often a diffuse state, and the dipole is about the centre of mass.", "tests": "Of 464 species that were searched again with twice the starts, 13 came out over 14 kJ/mol lower with outer waters, which is 2.5 powers of ten in a constant, and 13 as much higher. The largest fall was 25 kJ/mol. Of 925 searches of outer waters on ions that had several, 1 ended over 25 kJ/mol above their middle one, or the lower of two. Such a stray is left out, but wouldn't be noticed in a complex with a ligand, which nearly always has only one. In 189 reactions with no outer waters, ωB97M-V/def2-QZVPPD was 2.9 kJ/mol from the main method on average (4.2% of their free energies' mean size). In 189 reactions with no outer waters, ωB97M-V by Psi4 was 0.9 kJ/mol from the main method on average (1.3% of their free energies' mean size).", "runs": "The runs below include those on rival forms, whose warnings needn't apply to the forms that are used."}, "results": [{"model": "with 12 outer waters", "equation": "[Fe(H₂O)₆]³⁺ + CH₃O₃S⁻ ⇌ [Fe(CH₃O₃S)(H₂O)₅]²⁺ + H₂O", "known_error": "Against 553 binding constants that were measured, or follow from measured constants, ωB97M-V's values with 12 outer waters were 2.5 powers of ten off on average (50% of their mean size), with a mean error of +1.8. The other methods' average misses were: PBE0-D3(BJ) 3.3, r²SCAN-D4 2.9, CCSD(T) 2.5 (on 131). Between like-charged cases that differ only in the ion or the ligand, the 2741 changes were off by 67% of their measured mean size, and 92% of the 1754 of a power of ten or more had the right sign. Within one oxidation state, the 2708 changes were off by 67% of their measured mean size, and 92% of the 1736 of a power of ten or more had the right sign. The check of ωB97M-V, whose marks were 2 powers of ten, 50% and 85%, was missed. For the 270 with a ligand that we class, like this one, as binding by one donor, the mean error was +0.3, with a standard deviation of 1.9. For the 51 with this case's charges, the mean error was +0.3, with a standard deviation of 2.1. For the 19 with this ion, the mean error was +2.4, with a standard deviation of 4.2. Too few have this ligand to give an error for those.", "scatter": "Independent searches of one solute's outer waters scatter by about 6 kJ/mol, which here is a standard deviation of about 1.3 in the value.", "log₁₀ K of binding": {"ωB97M-V": 2.8, "PBE0-D3(BJ)": 2.8, "r²SCAN-D4": 2.4}, "agreement": "The 3 methods agree in sign, and span 0.4, or 14% of ωB97M-V's value. They share the structures and the model of the water, whose errors aren't in that spread."}, {"model": "with no outer waters", "equation": "[Fe(H₂O)₆]³⁺ + CH₃O₃S⁻ ⇌ [Fe(CH₃O₃S)(H₂O)₅]²⁺ + H₂O", "known_error": "Against 553 binding constants that were measured, or follow from measured constants, ωB97M-V's values with no outer waters were 9.3 powers of ten off on average (185% of their mean size), with a mean error of +9.3. The other methods' average misses were: PBE0-D3(BJ) 10.0, r²SCAN-D4 10.1, LC-ωPBE-D3(BJ) 10.4, CCSD(T) 9.1 (on 188). Between like-charged cases that differ only in the ion or the ligand, the 2741 changes were off by 121% of their measured mean size, and 93% of the 1754 of a power of ten or more had the right sign. Within one oxidation state, the 2708 changes were off by 120% of their measured mean size, and 93% of the 1736 of a power of ten or more had the right sign. The check of ωB97M-V, whose marks were 2 powers of ten, 50% and 85%, was missed. For the 270 with a ligand that we class, like this one, as binding by one donor, the mean error was +6.9, with a standard deviation of 5.1. For the 51 with this case's charges, the mean error was +10.5, with a standard deviation of 5.4. For the 19 with this ion, the mean error was +18.2, with a standard deviation of 9.7. Too few have this ligand to give an error for those.", "log₁₀ K of binding": {"ωB97M-V": 6.2, "PBE0-D3(BJ)": 7.1, "r²SCAN-D4": 7.7, "LC-ωPBE-D3(BJ)": 6.5}, "agreement": "The 4 methods agree in sign, and span 1.5, or 24% of ωB97M-V's value. They share the structures and the model of the water, whose errors aren't in that spread.", "in_another_continuum": {"ωB97M-V in C-PCM": 13.1}}], "free_energy's_parts_kJ_per_mol": {"ωB97M-V energy in a vacuum": -1245.7, "ωB97M-V SMD solvation": 1194.7, "B3LYP-D4 nuclear motion, with spin and symmetry": 15.4, "total with no outer waters": -35.5, "ωB97M-V change to the model with outer waters": 19.8, "total with 12 outer waters": -15.8}, "species": [{"species": "[Fe(H₂O)₆]³⁺", "spin": "sextet", "spins_tried": ["sextet"], "ωB97M-V_⟨S²⟩": 8.754, "coordination_number": 6, "shape": "octahedral", "bonds_to_the_centre": [{"donor": "H₂O", "B3LYP-D4_lengths_Å": [2.031, 2.032, 2.033, 2.034, 2.035, 2.036], "ωB97M-V_bond_orders": [0.27, 0.26, 0.27, 0.27, 0.27, 0.27]}], "ωB97M-V_charges_e": {"Fe": 2.03, "H₂O, on average": 0.16}, "ωB97M-V_spin_on_the_centre": 4.42, "most_positive_proton": {"on": "O", "ωB97M-V_charge_e": 0.46, "B3LYP-D4_bond_length_Å": 0.974}, "ωB97M-V_levels_eV": {"highest filled": -12.939, "lowest empty": -2.692}, "ωB97M-V_dipole_D": 3.85, "ωB97M-V_SMD_solvation_energy_kJ_per_mol": -1959.8, "B3LYP-D4_zero_point_energy_kJ_per_mol": 389.2, "symmetry_number": 24, "searched": {"relaxations by the learned potential": 264, "constitutions ranked by DFT": 7, "forms that DFT began to relax": 4}, "its_clusters_with_outer_waters": [{"hydrogen_bonds_given_to_the_outer_waters": 12, "hydrogen_bonds_taken_from_them": 2, "ωB97M-V_charge_on_them_e": 1.03, "B3LYP-D4_bonds_to_the_centre_Å": {"H₂O": [2.023, 2.024, 2.038, 2.044, 2.055, 2.057]}, "ωB97M-V_chemical_potential_less_that_with_no_outer_waters_kJ_per_mol": -102.1}, {"hydrogen_bonds_given_to_the_outer_waters": 12, "hydrogen_bonds_taken_from_them": 1, "ωB97M-V_charge_on_them_e": 1.04, "B3LYP-D4_bonds_to_the_centre_Å": {"H₂O": [2.01, 2.022, 2.025, 2.03, 2.066, 2.083]}, "ωB97M-V_chemical_potential_less_that_with_no_outer_waters_kJ_per_mol": -101.3}, {"hydrogen_bonds_given_to_the_outer_waters": 12, "hydrogen_bonds_taken_from_them": 1, "ωB97M-V_charge_on_them_e": 1.06, "B3LYP-D4_bonds_to_the_centre_Å": {"H₂O": [2.021, 2.022, 2.025, 2.046, 2.066, 2.074]}, "ωB97M-V_chemical_potential_less_that_with_no_outer_waters_kJ_per_mol": -102.6}]}, {"species": "CH₃O₃S⁻", "spin": "singlet", "ωB97M-V_most_negative_donor's_charge_e": -1.08, "ωB97M-V_levels_eV": {"highest filled": -9.793, "lowest empty": 1.113}, "ωB97M-V_dipole_D": 5.96, "ωB97M-V_SMD_solvation_energy_kJ_per_mol": -288.1, "B3LYP-D4_zero_point_energy_kJ_per_mol": 131.2, "symmetry_number": 3, "searched": {"relaxations by the learned potential": 132, "constitutions ranked by DFT": 1, "forms that DFT began to relax": 1}, "its_clusters_with_outer_waters": [{"hydrogen_bonds_given_to_the_outer_waters": 0, "hydrogen_bonds_taken_from_them": 5, "ωB97M-V_charge_on_them_e": -0.29, "ωB97M-V_chemical_potential_less_that_with_no_outer_waters_kJ_per_mol": 7.9}, {"hydrogen_bonds_given_to_the_outer_waters": 0, "hydrogen_bonds_taken_from_them": 7, "ωB97M-V_charge_on_them_e": -0.35, "ωB97M-V_chemical_potential_less_that_with_no_outer_waters_kJ_per_mol": 8.9}, {"hydrogen_bonds_given_to_the_outer_waters": 0, "hydrogen_bonds_taken_from_them": 5, "ωB97M-V_charge_on_them_e": -0.28, "ωB97M-V_chemical_potential_less_that_with_no_outer_waters_kJ_per_mol": 6.8}]}, {"species": "[Fe(CH₃O₃S)(H₂O)₅]²⁺", "spin": "sextet", "spins_tried": ["sextet"], "ωB97M-V_⟨S²⟩": 8.755, "coordination_number": 6, "shape": "octahedral", "opposite_each_other": ["H₂O and H₂O", "H₂O and H₂O", "H₂O and sulfuryl O of CH₃O₃S"], "bonds_to_the_centre": [{"donor": "sulfuryl O of CH₃O₃S", "B3LYP-D4_lengths_Å": [1.923], "ωB97M-V_bond_orders": [0.41]}, {"donor": "H₂O", "B3LYP-D4_lengths_Å": [2.047, 2.057, 2.059, 2.066, 2.069], "ωB97M-V_bond_orders": [0.27, 0.25, 0.24, 0.24, 0.23]}], "ωB97M-V_charges_e": {"Fe": 1.99, "CH₃O₃S": -0.67, "H₂O, on average": 0.14}, "ωB97M-V_spin_on_the_centre": 4.38, "most_positive_proton": {"on": "O", "ωB97M-V_charge_e": 0.455, "B3LYP-D4_bond_length_Å": 0.974}, "ωB97M-V_levels_eV": {"highest filled": -11.276, "lowest empty": -2.39}, "ωB97M-V_dipole_D": 24.11, "ωB97M-V_SMD_solvation_energy_kJ_per_mol": -1022.4, "B3LYP-D4_zero_point_energy_kJ_per_mol": 462.2, "symmetry_number": 4, "searched": {"relaxations by the learned potential": 528, "constitutions ranked by DFT": 40, "forms that DFT began to relax": 15}, "B3LYP-D4_harmonic_wavenumbers_cm⁻¹": "27 45 50 83 96 114 121 141 147 157 164 171 180 189 198 208 223 251 295 317 329 333 357 358 373 393 412 424 441 446 508 520 552 585 648 657 674 684 762 822 914 978 981 1105 1246 1340 1394 1402 1559 1566 1574 1574 1578 3058 3178 3188 3378 3713 3714 3716 3721 3759 3791 3792 3794 3799", "B3LYP-D4_atoms_Å": "Fe 0.000 0.000 0.000; O -1.805 -0.304 -0.592; S -3.011 -1.171 -0.217; C -2.757 -2.677 -1.095; O -2.955 -1.450 1.216; O -4.217 -0.535 -0.690; H -2.730 -2.449 -2.169; H -1.809 -3.118 -0.762; H -3.602 -3.338 -0.857; O 0.665 0.217 -1.936; O -0.562 -0.444 1.918; O 1.898 0.475 0.674; O -0.371 2.008 0.245; O 0.612 -1.964 -0.190; H 1.444 0.781 -2.086; H 0.009 0.449 -2.616; H -1.435 -0.910 1.951; H 0.064 -0.931 2.482; H 1.984 1.063 1.446; H 2.512 -0.267 0.816; H 0.321 2.643 -0.012; H -1.211 2.343 -0.117; H 0.858 -2.450 0.617; H 1.276 -2.177 -0.869", "its_clusters_with_outer_waters": [{"hydrogen_bonds_given_to_the_outer_waters": 10, "hydrogen_bonds_taken_from_them": 2, "ωB97M-V_charge_on_them_e": 0.81, "B3LYP-D4_bonds_to_the_centre_Å": {"sulfuryl O of CH₃O₃S": [1.974], "H₂O": [2.022, 2.033, 2.036, 2.055, 2.074]}, "ωB97M-V_chemical_potential_less_that_with_no_outer_waters_kJ_per_mol": -83.4}], "the_first_cluster's_B3LYP-D4_atoms_Å": "Fe 0.000 0.000 0.000; O -1.538 -1.145 -0.469; S -2.168 -2.273 -1.226; C -0.956 -2.838 -2.375; O -2.478 -3.366 -0.310; O -3.314 -1.768 -1.977; H -0.688 -2.002 -3.033; H -0.082 -3.183 -1.810; H -1.401 -3.662 -2.949; O 0.479 0.328 -1.949; O -0.368 -0.441 1.953; O 1.328 1.426 0.653; O -1.380 1.547 -0.036; O 1.371 -1.486 -0.028; H 1.434 0.510 -2.161; H -0.105 0.919 -2.513; H -0.739 -1.362 2.098; H 0.376 -0.318 2.608; H 1.112 2.333 0.310; H 2.300 1.260 0.495; H -0.973 2.431 -0.226; H -2.131 1.408 -0.673; H 2.083 -1.473 0.682; H 1.819 -1.744 -0.888; O -3.295 1.049 -1.875; H -4.172 1.462 -1.858; H -3.443 0.081 -1.939; O 3.890 0.810 0.259; H 3.859 0.005 0.839; H 4.569 1.395 0.628; O 3.117 0.568 -2.352; H 3.524 0.725 -1.467; H 3.551 1.171 -2.974; O 0.246 3.669 -0.331; H 0.504 3.969 -1.215; H 0.144 4.484 0.226; O 4.625 -3.544 2.560; H 5.558 -3.538 2.292; H 4.265 -4.355 2.167; O 1.621 -0.278 3.726; H 1.375 -0.888 4.469; H 1.808 0.583 4.129; O 2.624 -2.123 -2.278; H 3.409 -2.664 -2.107; H 2.965 -1.220 -2.471; O 3.257 -1.301 1.793; H 3.753 -2.109 2.070; H 2.777 -0.960 2.586; O -0.047 5.879 1.210; H 0.489 5.846 2.019; H -0.958 5.987 1.525; O -1.149 1.754 -3.451; H -2.001 1.589 -2.984; H -1.006 2.711 -3.388; O 0.873 -2.090 5.594; H 0.015 -1.885 6.000; H 1.477 -2.204 6.345; O -1.383 -2.880 2.274; H -1.774 -3.129 1.409; H -0.682 -3.533 2.427"}], "run_times": ["a search by a learned potential (OrbMol-v2, with a cheap continuum), with single points by B3LYP-D4 in C-PCM water in PySCF, 3 runs (3 to 22 atoms): 18 to 140 s each on 8 vCPUs (AMD EPYC, Intel Xeon).", "relaxation of the likeliest forms by B3LYP-D4 in C-PCM water, in PySCF (22 atoms): 554 s on 8 vCPUs (AMD EPYC).", "a search by a learned potential (OrbMol-v2, with a cheap continuum), with single points and forces by B3LYP-D4 in C-PCM water in PySCF, 3 runs (22 to 27 atoms): 166 to 940 s each on 8 vCPUs (AMD EPYC).", "relaxation of the likeliest forms by B3LYP-D4 in C-PCM water, in PySCF, 2 runs (3 to 8 atoms): 17 to 27 s each on 4 vCPUs (AMD EPYC, Intel Xeon).", "vibrations by B3LYP-D4 in C-PCM water, in PySCF, 2 runs (3 to 8 atoms): 5 to 76 s each on 4 vCPUs (AMD EPYC, Intel Xeon).", "def2-TZVPD single points in PySCF, in four functionals in SMD water, and in ωB97M-V also in C-PCM and a vacuum, 8 runs (3 to 24 atoms): 11 to 1,521 s each on 4 vCPUs (AMD EPYC, Intel Xeon).", "vibrations by B3LYP-D4 in C-PCM water, in PySCF, 2 runs (19 to 24 atoms): 302 to 941 s each on 16 vCPUs (AMD EPYC, Intel Xeon).", "a search of outer waters by a learned potential (OrbMol-v2, with a cheap continuum), 7 runs (44 to 60 atoms): 752 to 1,671 s each on 32 vCPUs (AMD EPYC).", "relaxation with outer waters by B3LYP-D4 in C-PCM water, in PySCF, 6 runs (44 to 55 atoms): 494 to 1,444 s each on 16 vCPUs (AMD EPYC, Intel Xeon).", "vibrations with outer waters by B3LYP-D4 in C-PCM water, in PySCF, 17 runs (44 to 60 atoms): 1,268 to 2,462 s each on 32 vCPUs (AMD EPYC, Intel Xeon).", "def2-TZVPD single points in PySCF, in three functionals in SMD water, 6 runs (44 to 55 atoms): 560 to 1,897 s each on 16 vCPUs (AMD EPYC).", "relaxation of the likeliest forms by B3LYP-D4 in C-PCM water, in PySCF, 2 runs (24 to 27 atoms): 829 to 852 s each on 16 vCPUs (AMD EPYC, Intel Xeon).", "a search by a learned potential (OrbMol-v2, with a cheap continuum and a closed-shell stand-in for the centre), with single points and forces by B3LYP-D4 in C-PCM water in PySCF (24 atoms): 777 s on 8 vCPUs (AMD EPYC).", "def2-TZVPD single points in PySCF, in four functionals in SMD water, and in ωB97M-V also in C-PCM and a vacuum (27 atoms): 1,188 s on 8 vCPUs (AMD EPYC).", "relaxation with outer waters by B3LYP-D4 in C-PCM water, in PySCF (60 atoms): 1,430 s on 32 vCPUs (AMD EPYC).", "def2-TZVPD single points in PySCF, in three functionals in SMD water (60 atoms): 1,760 s on 32 vCPUs (AMD EPYC)."]}